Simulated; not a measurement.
{"formula": "Cs2NiO2", "space_group": "I4/mmm", "property": "electronic permittivity and Born charges", "method": {"name": "HSE06 perturbation theory, with the ions held, on the structure from r²SCAN+U+rVV10 (U = 2.4 eV on Ni), in its magnetic order and averaged over that order's domains", "program": "dft", "known_error": "In our tests of HSE06 on 15 magnetic insulators, beside four in which it gave no value or didn't finish, the electronic permittivity was typically 6% from the measured one, and no crystal's mean error was much over 10%, except in two compounds of Eu, whose values were 20 and 51% too high."}, "notes": ["The indices and the reflectance, at normal incidence, hold well below the gap and above the vibrations, and the polarisability is by Clausius and Mossotti's relation. A single permittivity is a mean over directions, and the single index and the reflectance follow from the mean electronic permittivity. The principal indices are listed lowest first, and the birefringence is their spread.", "Tensors have x along a and y in the plane of a and b, and a Born tensor is that of the atom at its site's listed position, with a row for each direction of the field.", "The structure's stability wasn't tested in HSE06.", "The remaining notes are on the crystal's structure and ground state.", "In our tests on oxides, the gap in r²SCAN with a U missed measured ones by 0.5 eV on average, and was about as often too wide as too narrow.", "r²SCAN+U+rVV10 can choose the wrong magnetic order, or give one to a crystal that really has none."], "values": {"electronic_permittivity": 3.05, "refractive_index": 1.75, "principal_refractive_indices": [1.688, 1.688, 1.856], "birefringence": 0.168, "reflectance_below_the_gap": 0.074, "electronic_polarisability_Å3_per_formula_unit": 12.3, "electronic_permittivity_tensor": [[2.85, 0, 0], [0, 2.85, 0], [0, 0, 3.44]], "born_charges_e": [{"site": "Cs", "mean": 1.36, "tensor": [[1.39, 0, 0], [0, 1.39, 0], [0, 0, 1.3]]}, {"site": "Ni", "mean": 0.73, "tensor": [[-0.25, 0, 0], [0, -0.25, 0], [0, 0, 2.7]]}, {"site": "O", "mean": -1.73, "tensor": [[-1.26, 0, 0], [0, -1.26, 0], [0, 0, -2.65]]}]}, "structure": {"cell": {"a": 4.336, "c": 13.553}, "sites": [["Cs", "4e", 0, 0, 0.3477], ["Ni", "2a", 0, 0, 0], ["O", "4e", 0, 0, 0.1248]], "relaxed_in": "r²SCAN+U+rVV10 (U = 2.4 eV on Ni)", "starting_structure": "a calculated one from the Materials Project"}, "ground_state": {"method": "r²SCAN+U+rVV10", "program": "dft", "energy_above_hull_meV_per_atom": 0, "magnetic_order": "antiferromagnetic"}, "run_times": {"this_property": ["HSE06 single point (10 atoms, 24 k-points, spin-polarised): 14 s on 16 vCPUs (AMD EPYC).", "HSE06 DFPT permittivity and Born charges with their ground state (10 atoms, 24 k-points, further k-points of its own for the field's response, spin-polarised): 3.1 min on 32 vCPUs (Intel Xeon).", "Together these used 1.7 vCPU-hours."]}}